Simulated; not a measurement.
{"formula": "CoSi", "space_group": "Pm-3m", "property": "Raman spectrum", "method": {"name": "harmonic modes at Γ, from force constants by displacements in r²SCAN", "program": "The DFT code, with our own scripts for the modes and their symmetries", "known_error": "In our tests on 8 metals, half of 23 measured Raman lines were met within 2.1%, but three were 13 to 15% off."}, "notes": ["Scattering by magnons is left out.", "The k-points can move a metal's low modes far: in our tests a denser mesh raised one by half in one metal, and made a large imaginary one real in another.", "The remaining notes are on the crystal's structure and ground state.", "A real form can lie above another if it is made at high pressure or temperature. DFT can also misrank two forms, as r²SCAN puts rutile above anatase, and hcp Co above bcc.", "r²SCAN puts the magnetic metals Cr, Fe and Co too low in energy beside many of their compounds, so one that has been made can seem unstable, most of all where that element is among its competing phases.", "r²SCAN can give a metal moments that are too large, or that the real one lacks, and can choose the wrong order."], "caution": "The crystal's structure or ground state is in some doubt; see the notes after the results.", "structure": {"cell": {"a": 2.763}, "sites": [["Co", "1a", 0, 0, 0], ["Si", "1b", 0.5, 0.5, 0.5]], "relaxed_in": "r²SCAN", "starting_structure": "a calculated one from the Materials Project"}, "values": {"lines_allowed_by_symmetry": 0, "strongest_line_cm-1": null, "strongest_line_percent_of_area": null, "strongest_line_efficiency_1e-9_per_cm_per_sr": 0, "total_efficiency_1e-9_per_cm_per_sr": 0, "lines": [], "optical_modes_by_where_symmetry_allows_them": {"infrared": "T1u"}}, "ground_state": {"method": "r²SCAN", "program": "dft", "energy_above_hull_meV_per_atom": 154, "magnetic_order": "ferromagnetic"}, "notes_on_the_results": {"notes": ["There is no first-order Raman line. Weaker scattering by pairs of phonons isn't calculated.", "A separate calculation of its harmonic spectrum, by frozen waves, found no imaginary mode at its own wavevectors.", "The remaining notes are on the crystal's structure and ground state.", "The crystal lies 154 meV per atom above another structure of this formula, a measured one (COD 1010036) in space group P2_13."]}, "run_times": {"this_property": ["r²SCAN finite-difference Γ-point phonons with their ground state (2 atoms, 9,826 k-points, spin-polarised): 15 s on 16 vCPUs (AMD EPYC)."]}}